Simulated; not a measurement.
{"material": "amorphous Al₀.₅Zr₀.₅O₁.₅N₀.₁₇ on 4H-SiC", "family": "amorphous insulators on GaN and silicon carbide", "design": {"channel": "4H-SiC", "host": "Zr", "guest": "Al", "share": 0.5, "nitrogen": 0.1}, "what": "one periodic stack of amorphous Al₀.₅Zr₀.₅O₁.₅N₀.₁₇ and 4H-SiC(0001), with two interfaces", "formula": "Al20Zr20C120H24N8O70Si120", "method": "Quenched from the melt with the learned potential PET-MAD, and partly relaxed in r²SCAN with the channel's inner planes held. The barriers use this stack's line-up, HSE06 edges for the channel, and dielectric-dependent PBE0 edges for the vibrating glass. The channel is two mirrored halves, whose backs are capped with hydrogen and face each other across a gap.", "check_against_measurements": {"summary": "Barriers for holes were compared with 18 photoemission values from three groups, mostly of simple oxides on GaN. A change of insulator within one group's values was 0.63 eV off, against 1.03 eV for predicting no change, but among the metal oxides alone it was hardly better than predicting no change. Barriers for electrons failed the same check (1.6 eV off, no better than no change), and oxynitrides, the interface's own dipole and the other properties are unchecked.", "properties": {"barrier for holes": {"bar": "missed, with an error in a change of 0.63 eV, where 0.5 was allowed and predicting no change gives 1.03", "least_change_taken_as_resolved": "0.65 eV"}}, "failed": {"barrier for electrons": "an error in a change of 1.63 eV, against a bar of 0.50 and 1.60 for predicting no change"}}, "known_limit": "Against 12 measured cases on GaN and SiC, ten of this method's conduction edges were within about 0.8 eV, as often high as low. MgO's was about 3 eV too low, and that of an oxide of Al and Ti 1.5 eV too high. So a change in the barrier for electrons between insulators was no better than predicting none.", "caveats": ["By our own rule, a cell is partly crystallised if its cations' strongest Bragg peak is over half a perfect crystal's. Glassy ones have 0.15 to 0.4 of it, and some lie between.", "The hybrid's gaps of these glasses can miss those of real films by about 2 eV either way. Silica's is 9.9 eV against a measured 8.9 (Afanas'ev and Stesmans, 2000), and MgO's barriers on GaN are 2.3 eV for holes and 0.1 for electrons, against a measured 1.2 and 2.8 (Supardan and colleagues, 2019)."], "against_photoemission": "This very pair wasn't compared. In the check's Al₂O₃ on 4H-SiC, the insulator's conduction edge over the channel's valence edge is 0.82 eV below one group's measured value, and the barrier for holes is 0.71 eV above one group's measured value. In the check's Al₂Hf₂O₇ on 4H-SiC, the insulator's conduction edge over the channel's valence edge is 0.24 eV below one group's measured value, and the barrier for holes is 1.01 eV above one group's measured value. Nitrogen moves the valence edge, and this design may miss by another amount.", "quench_ps": 13.8, "partly_crystallised": false, "strongest_bragg_peak_of_the_cations": 0.312, "barriers_ev": {"electrons": 0.307, "holes": 1.92}, "r2scan_gap_at_one_k_point_ev": 2.079, "largest_force_left_ev_angstrom": 0.069, "structure_from_learned_potential": {"lattice_angstrom": [[9.228, 5.328, 0.0], [-9.228, 5.328, 0.0], [0.0, 0.0, 44.874]], "sites_fractional": [["Si", 0.0069, 0.5042, 0.6083], ["Si", 0.1659, 0.8334, 0.6117], ["Si", 0.0006, 0.0045, 0.6109], ["Si", 0.1685, 0.336, 0.6103], ["Si", 0.3371, 0.6728, 0.6099], ["Si", 0.3382, 0.1714, 0.6108], ["Si", 0.501, 0.5079, 0.6104], ["Si", 0.6696, 0.84, 0.6101], ["Si", 0.5026, 0.0065, 0.6111], ["Si", 0.6754, 0.3394, 0.6111], ["Si", 0.8338, 0.6731, 0.6127], ["Si", 0.839, 0.1737, 0.6099], ["C", 0.1708, 0.6717, 0.5959], ["C", 0.3331, 0.0022, 0.5975], ["C", 0.1699, 0.1692, 0.5971], ["C", 0.3338, 0.5034, 0.5964], ["C", 0.5034, 0.8399, 0.5966], ["C", 0.5057, 0.3399, 0.5978], ["C", 0.6686, 0.6716, 0.5969], ["C", 0.8358, 0.0054, 0.5964], ["C", 0.6705, 0.1715, 0.5967], ["C", 0.8379, 0.5075, 0.5974], ["C", 0.0005, 0.8371, 0.5978], ["C", 0.0041, 0.3369, 0.5953], ["Si", 0.1675, 0.6677, 0.5542], ["Si", 0.3328, 0.0001, 0.555], ["Si", 0.1671, 0.1666, 0.5547], ["Si", 0.333, 0.5004, 0.5544], ["Si", 0.5006, 0.8347, 0.5546], ["Si", 0.5012, 0.3345, 0.555], ["Si", 0.6672, 0.6673, 0.5547], ["Si", 0.8336, 0.0008, 0.5544], ["Si", 0.6672, 0.1674, 0.5546], ["Si", 0.8336, 0.5016, 0.5549], ["Si", 0.9998, 0.8337, 0.5552], ["Si", 0.0008, 0.3337, 0.5539], ["C", 0.1667, 0.5, 0.5407], ["C", 0.3333, 0.8333, 0.5407], ["C", 0.1667, 1.0, 0.5407], ["C", 0.3333, 0.3333, 0.5407], ["C", 0.5, 0.6667, 0.5407], ["C", 0.5, 0.1667, 0.5407], ["C", 0.6667, 0.5, 0.5407], ["C", 0.8333, 0.8333, 0.5407], ["C", 0.6667, 1.0, 0.5407], ["C", 0.8333, 0.3333, 0.5407], ["C", 0.0, 0.6667, 0.5407], ["C", 0.0, 0.1667, 0.5407], ["Si", 0.1667, 0.5, 0.4985], ["Si", 0.3333, 0.8333, 0.4985], ["Si", 0.1667, 1.0, 0.4985], ["Si", 0.3333, 0.3333, 0.4985], ["Si", 0.5, 0.6667, 0.4985], ["Si", 0.5, 0.1667, 0.4985], ["Si", 0.6667, 0.5, 0.4985], ["Si", 0.8333, 0.8333, 0.4985], ["Si", 0.6667, 1.0, 0.4985], ["Si", 0.8333, 0.3333, 0.4985], ["Si", 0.0, 0.6667, 0.4985], ["Si", 0.0, 0.1667, 0.4985], ["C", 0.1667, 0.6667, 0.4844], ["C", 0.3333, 0.0, 0.4844], ["C", 0.1667, 0.1667, 0.4844], ["C", 0.3333, 0.5, 0.4844], ["C", 0.5, 0.8333, 0.4844], ["C", 0.5, 0.3333, 0.4844], ["C", 0.6667, 0.6667, 0.4844], ["C", 0.8333, 0.0, 0.4844], ["C", 0.6667, 0.1667, 0.4844], ["C", 0.8333, 0.5, 0.4844], ["C", 0.0, 0.8333, 0.4844], ["C", 0.0, 0.3333, 0.4844], ["Si", 0.1667, 0.6667, 0.4424], ["Si", 0.3333, 0.0, 0.4424], ["Si", 0.1667, 0.1667, 0.4424], ["Si", 0.3333, 0.5, 0.4424], ["Si", 0.5, 0.8333, 0.4424], ["Si", 0.5, 0.3333, 0.4424], ["Si", 0.6667, 0.6667, 0.4424], ["Si", 0.8333, 0.0, 0.4424], ["Si", 0.6667, 0.1667, 0.4424], ["Si", 0.8333, 0.5, 0.4424], ["Si", 0.0, 0.8333, 0.4424], ["Si", 0.0, 0.3333, 0.4424], ["C", 1.0, 0.5, 0.4285], ["C", 0.1667, 0.8333, 0.4285], ["C", 0.0, 0.0, 0.4285], ["C", 0.1667, 0.3333, 0.4285], ["C", 0.3333, 0.6667, 0.4285], ["C", 0.3333, 0.1667, 0.4285], ["C", 0.5, 0.5, 0.4285], ["C", 0.6667, 0.8333, 0.4285], ["C", 0.5, 1.0, 0.4285], ["C", 0.6667, 0.3333, 0.4285], ["C", 0.8333, 0.6667, 0.4285], ["C", 0.8333, 0.1667, 0.4285], ["Si", 1.0, 0.5, 0.3863], ["Si", 0.1667, 0.8333, 0.3863], ["Si", 0.0, 0.0, 0.3863], ["Si", 0.1667, 0.3333, 0.3863], ["Si", 0.3333, 0.6667, 0.3863], ["Si", 0.3333, 0.1667, 0.3863], ["Si", 0.5, 0.5, 0.3863], ["Si", 0.6667, 0.8333, 0.3863], ["Si", 0.5, 1.0, 0.3863], ["Si", 0.6667, 0.3333, 0.3863], ["Si", 0.8333, 0.6667, 0.3863], ["Si", 0.8333, 0.1667, 0.3863], ["C", 0.1667, 0.6667, 0.3722], ["C", 0.3333, 0.0, 0.3722], ["C", 0.1667, 0.1667, 0.3722], ["C", 0.3333, 0.5, 0.3722], ["C", 0.5, 0.8333, 0.3722], ["C", 0.5, 0.3333, 0.3722], ["C", 0.6667, 0.6667, 0.3722], ["C", 0.8333, 0.0, 0.3722], ["C", 0.6667, 0.1667, 0.3722], ["C", 0.8333, 0.5, 0.3722], ["C", 0.0, 0.8333, 0.3722], ["C", 0.0, 0.3333, 0.3722], ["H", 0.1667, 0.6667, 0.3484], ["H", 0.3333, 0.0, 0.3484], ["H", 0.1667, 0.1667, 0.3484], ["H", 0.3333, 0.5, 0.3484], ["H", 0.5, 0.8333, 0.3484], ["H", 0.5, 0.3333, 0.3484], ["H", 0.6667, 0.6667, 0.3484], ["H", 0.8333, 0.0, 0.3484], ["H", 0.6667, 0.1667, 0.3484], ["H", 0.8333, 0.5, 0.3484], ["H", 0.0, 0.8333, 0.3484], ["H", 0.0, 0.3333, 0.3484], ["Si", 0.0004, 0.5034, 0.9988], ["Si", 0.1687, 0.8354, 0.0002], ["Si", 0.9991, 0.0012, 0.9998], ["Si", 0.167, 0.3285, 0.9983], ["Si", 0.3317, 0.6682, 0.0005], ["Si", 0.3332, 0.166, 0.0021], ["Si", 0.4963, 0.4987, 0.997], ["Si", 0.667, 0.8345, 0.9969], ["Si", 0.5045, 0.0019, 0.9998], ["Si", 0.6665, 0.3374, 0.9995], ["Si", 0.8326, 0.6673, 0.0007], ["Si", 0.8347, 0.1691, 0.9983], ["C", 0.1656, 0.6676, 0.0139], ["C", 0.3371, 0.9996, 0.0146], ["C", 0.1645, 0.1645, 0.0146], ["C", 0.3309, 0.4979, 0.013], ["C", 0.5033, 0.8353, 0.0133], ["C", 0.5002, 0.3364, 0.0138], ["C", 0.6645, 0.6673, 0.0123], ["C", 0.8315, 0.0004, 0.0129], ["C", 0.6687, 0.1697, 0.0129], ["C", 0.8339, 0.5021, 0.0144], ["C", 0.9999, 0.8347, 0.0135], ["C", 0.0018, 0.3347, 0.0121], ["Si", 0.1662, 0.6665, 0.056], ["Si", 0.3344, 0.9997, 0.0563], ["Si", 0.1658, 0.1664, 0.0563], ["Si", 0.3328, 0.499, 0.0554], ["Si", 0.5013, 0.834, 0.0557], ["Si", 0.5005, 0.3348, 0.0558], ["Si", 0.6656, 0.6667, 0.0552], ["Si", 0.8324, 0.9997, 0.0555], ["Si", 0.667, 0.1672, 0.0556], ["Si", 0.8334, 0.5004, 0.0561], ["Si", 0.0, 0.8337, 0.056], ["Si", 0.0006, 0.3337, 0.0552], ["C", 0.1667, 0.5, 0.07], ["C", 0.3333, 0.8333, 0.07], ["C", 0.1667, 1.0, 0.07], ["C", 0.3333, 0.3333, 0.07], ["C", 0.5, 0.6667, 0.07], ["C", 0.5, 0.1667, 0.07], ["C", 0.6667, 0.5, 0.07], ["C", 0.8333, 0.8333, 0.07], ["C", 0.6667, 1.0, 0.07], ["C", 0.8333, 0.3333, 0.07], ["C", 0.0, 0.6667, 0.07], ["C", 0.0, 0.1667, 0.07], ["Si", 0.1667, 0.5, 0.1122], ["Si", 0.3333, 0.8333, 0.1122], ["Si", 0.1667, 1.0, 0.1122], ["Si", 0.3333, 0.3333, 0.1122], ["Si", 0.5, 0.6667, 0.1122], ["Si", 0.5, 0.1667, 0.1122], ["Si", 0.6667, 0.5, 0.1122], ["Si", 0.8333, 0.8333, 0.1122], ["Si", 0.6667, 1.0, 0.1122], ["Si", 0.8333, 0.3333, 0.1122], ["Si", 0.0, 0.6667, 0.1122], ["Si", 0.0, 0.1667, 0.1122], ["C", 0.1667, 0.6667, 0.1263], ["C", 0.3333, 0.0, 0.1263], ["C", 0.1667, 0.1667, 0.1263], ["C", 0.3333, 0.5, 0.1263], ["C", 0.5, 0.8333, 0.1263], ["C", 0.5, 0.3333, 0.1263], ["C", 0.6667, 0.6667, 0.1263], ["C", 0.8333, 0.0, 0.1263], ["C", 0.6667, 0.1667, 0.1263], ["C", 0.8333, 0.5, 0.1263], ["C", 0.0, 0.8333, 0.1263], ["C", 0.0, 0.3333, 0.1263], ["Si", 0.1667, 0.6667, 0.1683], ["Si", 0.3333, 0.0, 0.1683], ["Si", 0.1667, 0.1667, 0.1683], ["Si", 0.3333, 0.5, 0.1683], ["Si", 0.5, 0.8333, 0.1683], ["Si", 0.5, 0.3333, 0.1683], ["Si", 0.6667, 0.6667, 0.1683], ["Si", 0.8333, 0.0, 0.1683], ["Si", 0.6667, 0.1667, 0.1683], ["Si", 0.8333, 0.5, 0.1683], ["Si", 0.0, 0.8333, 0.1683], ["Si", 0.0, 0.3333, 0.1683], ["C", 1.0, 0.5, 0.1822], ["C", 0.1667, 0.8333, 0.1822], ["C", 0.0, 0.0, 0.1822], ["C", 0.1667, 0.3333, 0.1822], ["C", 0.3333, 0.6667, 0.1822], ["C", 0.3333, 0.1667, 0.1822], ["C", 0.5, 0.5, 0.1822], ["C", 0.6667, 0.8333, 0.1822], ["C", 0.5, 1.0, 0.1822], ["C", 0.6667, 0.3333, 0.1822], ["C", 0.8333, 0.6667, 0.1822], ["C", 0.8333, 0.1667, 0.1822], ["Si", 1.0, 0.5, 0.2244], ["Si", 0.1667, 0.8333, 0.2244], ["Si", 0.0, 0.0, 0.2244], ["Si", 0.1667, 0.3333, 0.2244], ["Si", 0.3333, 0.6667, 0.2244], ["Si", 0.3333, 0.1667, 0.2244], ["Si", 0.5, 0.5, 0.2244], ["Si", 0.6667, 0.8333, 0.2244], ["Si", 0.5, 1.0, 0.2244], ["Si", 0.6667, 0.3333, 0.2244], ["Si", 0.8333, 0.6667, 0.2244], ["Si", 0.8333, 0.1667, 0.2244], ["C", 0.1667, 0.6667, 0.2385], ["C", 0.3333, 0.0, 0.2385], ["C", 0.1667, 0.1667, 0.2385], ["C", 0.3333, 0.5, 0.2385], ["C", 0.5, 0.8333, 0.2385], ["C", 0.5, 0.3333, 0.2385], ["C", 0.6667, 0.6667, 0.2385], ["C", 0.8333, 0.0, 0.2385], ["C", 0.6667, 0.1667, 0.2385], ["C", 0.8333, 0.5, 0.2385], ["C", 0.0, 0.8333, 0.2385], ["C", 0.0, 0.3333, 0.2385], ["H", 0.1667, 0.6667, 0.2623], ["H", 0.3333, 0.0, 0.2623], ["H", 0.1667, 0.1667, 0.2623], ["H", 0.3333, 0.5, 0.2623], ["H", 0.5, 0.8333, 0.2623], ["H", 0.5, 0.3333, 0.2623], ["H", 0.6667, 0.6667, 0.2623], ["H", 0.8333, 0.0, 0.2623], ["H", 0.6667, 0.1667, 0.2623], ["H", 0.8333, 0.5, 0.2623], ["H", 0.0, 0.8333, 0.2623], ["H", 0.0, 0.3333, 0.2623], ["O", 0.4676, 0.2181, 0.9129], ["O", 0.0759, 0.0165, 0.7433], ["O", 0.9898, 0.321, 0.6942], ["Zr", 0.0973, 0.1968, 0.7628], ["Al", 0.1217, 0.6581, 0.85], ["Zr", 0.3418, 0.0087, 0.941], ["O", 0.379, 0.4468, 0.8147], ["O", 0.184, 0.9091, 0.8011], ["Zr", 0.043, 0.4769, 0.7256], ["O", 0.0144, 0.4993, 0.6449], ["O", 0.8489, 0.0203, 0.6928], ["O", 0.5612, 0.0447, 0.7514], ["Al", 0.7995, 0.5056, 0.7672], ["Al", 0.1343, 0.7364, 0.7842], ["N", 0.3187, 0.3035, 0.7535], ["O", 0.3424, 0.6798, 0.9648], ["O", 0.499, 0.0311, 0.8171], ["Zr", 0.0855, 0.9372, 0.886], ["O", 0.2801, 0.0894, 0.8549], ["N", 0.3319, 0.1624, 0.9648], ["O", 0.1591, 0.1199, 0.9142], ["O", 0.0774, 0.3398, 0.9132], ["O", 0.4871, 0.5172, 0.647], ["N", 0.6667, 0.8278, 0.9557], ["Al", 0.8581, 0.3432, 0.6687], ["O", 0.1565, 0.1789, 0.6925], ["O", 0.3297, 0.7964, 0.8534], ["Al", 0.641, 0.3148, 0.8969], ["Al", 0.1436, 0.0192, 0.7072], ["Al", 0.9394, 0.1141, 0.8349], ["O", 0.6973, 0.3389, 0.6479], ["O", 0.9826, 0.0082, 0.6475], ["O", 0.5168, 0.7522, 0.8158], ["Zr", 0.9359, 0.3625, 0.8863], ["N", 0.4804, 0.5001, 0.9581], ["O", 0.8357, 0.1627, 0.9616], ["Al", 0.2425, 0.4825, 0.8988], ["Zr", 0.3123, 0.5889, 0.7944], ["Al", 0.0035, 0.177, 0.6711], ["N", 0.6017, 0.3703, 0.8599], ["O", 0.6795, 0.358, 0.9635], ["O", 0.9822, 0.9953, 0.9626], ["Zr", 0.97, 0.8547, 0.8161], ["Zr", 0.5444, 0.9102, 0.8444], ["Al", 0.3404, 0.778, 0.8934], ["O", 0.7245, 0.2016, 0.8972], ["O", 0.7464, 0.3408, 0.7979], ["O", 0.4753, 0.6208, 0.7622], ["O", 0.8352, 0.6699, 0.9627], ["O", 0.1601, 0.6238, 0.8127], ["N", 0.8485, 0.8332, 0.7767], ["O", 0.9117, 0.5246, 0.6893], ["O", 0.5127, 0.8707, 0.7058], ["Zr", 0.3505, 0.3504, 0.6764], ["Zr", 0.7296, 0.5522, 0.693], ["O", 0.963, 0.9755, 0.8515], ["O", 0.9787, 0.267, 0.8543], ["Zr", 0.6543, 0.6953, 0.7917], ["O", 0.6737, 0.84, 0.6468], ["O", 0.8478, 0.1401, 0.7571], ["O", 0.9362, 0.6363, 0.793], ["O", 0.7036, 0.2042, 0.6945], ["Zr", 0.3586, 0.3088, 0.9345], ["Zr", 0.6954, 0.0317, 0.928], ["O", 0.1643, 0.2971, 0.9618], ["Al", 0.3364, 0.0435, 0.8208], ["Zr", 0.5058, 0.1643, 0.6781], ["Zr", 0.7213, 0.0609, 0.7201], ["Al", 0.8439, 0.8618, 0.6728], ["O", 0.3575, 0.188, 0.6478], ["O", 0.057, 0.7841, 0.8522], ["O", 0.5399, 0.9128, 0.8916], ["O", 0.6829, 0.7158, 0.693], ["O", 0.8658, 0.4132, 0.7463], ["Zr", 0.7665, 0.4903, 0.8314], ["Zr", 0.3933, 0.3102, 0.8522], ["O", 0.9322, 0.4987, 0.8524], ["O", 0.3704, 0.5241, 0.7017], ["O", 0.8641, 0.1973, 0.6463], ["O", 0.5142, 0.0065, 0.9613], ["Al", 0.8334, 0.5064, 0.9475], ["O", 0.8096, 0.4628, 0.9097], ["O", 0.8283, 0.6849, 0.6497], ["O", 0.9772, 0.852, 0.6993], ["O", 0.1815, 0.8507, 0.9641], ["O", 0.631, 0.4887, 0.7841], ["O", 0.3376, 0.3951, 0.8874], ["O", 0.7533, 0.0469, 0.8221], ["O", 0.3882, 0.651, 0.9111], ["Al", 0.4356, 0.36, 0.7855], ["O", 0.7617, 0.6829, 0.8293], ["O", 0.1614, 0.5757, 0.8816], ["O", 0.1012, 0.775, 0.746], ["O", 0.3496, 0.6827, 0.6461], ["O", 0.1517, 0.8094, 0.6477], ["Al", 0.0818, 0.6556, 0.6699], ["O", 0.4118, 0.2214, 0.8083], ["Zr", 0.4993, 0.7149, 0.6768], ["Al", 0.8457, 0.8315, 0.9437], ["Al", 0.9471, 0.812, 0.7419], ["O", 0.2531, 0.8798, 0.9038], ["O", 0.503, 0.0243, 0.6471], ["Al", 0.4788, 0.6658, 0.9463], ["O", 0.1645, 0.3196, 0.6468], ["O", 0.1977, 0.6781, 0.7013], ["O", 0.8002, 0.6184, 0.7358], ["O", 0.9871, 0.5126, 0.9628], ["O", 0.0547, 0.134, 0.8041], ["O", 0.8704, 0.047, 0.9138], ["O", 0.3097, 0.7616, 0.7685], ["Al", 0.3465, 0.4757, 0.7399], ["Al", 0.0321, 0.1626, 0.9353], ["N", 0.5343, 0.3617, 0.6939], ["Zr", 0.6923, 0.1409, 0.7877], ["Zr", 0.3299, 0.8556, 0.7292], ["O", 0.315, 0.0185, 0.7052], ["O", 0.9206, 0.816, 0.9105], ["N", 0.1726, 0.4504, 0.7569]]}, "structure_after_r2scan": {"lattice_angstrom": [[9.228, 5.328, 0.0], [-9.228, 5.328, 0.0], [0.0, 0.0, 44.874]], "sites_fractional": [["Si", 0.0047, 0.4997, 0.6088], ["Si", 0.1633, 0.8285, 0.6121], ["Si", 0.9982, 0.9998, 0.6111], ["Si", 0.1656, 0.3311, 0.6105], ["Si", 0.3348, 0.6682, 0.61], ["Si", 0.336, 0.1666, 0.611], ["Si", 0.4987, 0.5029, 0.6107], ["Si", 0.6672, 0.8352, 0.6104], ["Si", 0.5005, 0.002, 0.6113], ["Si", 0.6733, 0.3352, 0.6115], ["Si", 0.8318, 0.6688, 0.6127], ["Si", 0.8365, 0.169, 0.61], ["C", 0.1687, 0.6675, 0.5962], ["C", 0.3311, 0.9979, 0.5978], ["C", 0.1678, 0.1651, 0.5973], ["C", 0.3316, 0.499, 0.5966], ["C", 0.5014, 0.8358, 0.5969], ["C", 0.5038, 0.3357, 0.5981], ["C", 0.6664, 0.6673, 0.5971], ["C", 0.8336, 0.0012, 0.5966], ["C", 0.6685, 0.1677, 0.5969], ["C", 0.8362, 0.5035, 0.5977], ["C", 0.9989, 0.8334, 0.5979], ["C", 0.0018, 0.3329, 0.5956], ["Si", 0.1672, 0.667, 0.5544], ["Si", 0.3323, 0.9992, 0.5551], ["Si", 0.1668, 0.1659, 0.5549], ["Si", 0.3326, 0.4996, 0.5546], ["Si", 0.5004, 0.8341, 0.5547], ["Si", 0.501, 0.3339, 0.5551], ["Si", 0.6667, 0.6666, 0.5548], ["Si", 0.8331, 0.0001, 0.5546], ["Si", 0.667, 0.1667, 0.5548], ["Si", 0.8334, 0.5009, 0.555], ["Si", 0.9996, 0.8332, 0.5552], ["Si", 0.0005, 0.3332, 0.5541], ["C", 0.1667, 0.5, 0.5407], ["C", 0.3333, 0.8333, 0.5407], ["C", 0.1667, 1.0, 0.5407], ["C", 0.3333, 0.3333, 0.5407], ["C", 0.5, 0.6667, 0.5407], ["C", 0.5, 0.1667, 0.5407], ["C", 0.6667, 0.5, 0.5407], ["C", 0.8333, 0.8333, 0.5407], ["C", 0.6667, 1.0, 0.5407], ["C", 0.8333, 0.3333, 0.5407], ["C", 0.0, 0.6667, 0.5407], ["C", 0.0, 0.1667, 0.5407], ["Si", 0.1667, 0.5, 0.4985], ["Si", 0.3333, 0.8333, 0.4985], ["Si", 0.1667, 1.0, 0.4985], ["Si", 0.3333, 0.3333, 0.4985], ["Si", 0.5, 0.6667, 0.4985], ["Si", 0.5, 0.1667, 0.4985], ["Si", 0.6667, 0.5, 0.4985], ["Si", 0.8333, 0.8333, 0.4985], ["Si", 0.6667, 1.0, 0.4985], ["Si", 0.8333, 0.3333, 0.4985], ["Si", 0.0, 0.6667, 0.4985], ["Si", 0.0, 0.1667, 0.4985], ["C", 0.1667, 0.6667, 0.4844], ["C", 0.3333, 0.0, 0.4844], ["C", 0.1667, 0.1667, 0.4844], ["C", 0.3333, 0.5, 0.4844], ["C", 0.5, 0.8333, 0.4844], ["C", 0.5, 0.3333, 0.4844], ["C", 0.6667, 0.6667, 0.4844], ["C", 0.8333, 0.0, 0.4844], ["C", 0.6667, 0.1667, 0.4844], ["C", 0.8333, 0.5, 0.4844], ["C", 0.0, 0.8333, 0.4844], ["C", 0.0, 0.3333, 0.4844], ["Si", 0.1667, 0.6667, 0.4424], ["Si", 0.3333, 0.0, 0.4424], ["Si", 0.1667, 0.1667, 0.4424], ["Si", 0.3333, 0.5, 0.4424], ["Si", 0.5, 0.8333, 0.4424], ["Si", 0.5, 0.3333, 0.4424], ["Si", 0.6667, 0.6667, 0.4424], ["Si", 0.8333, 0.0, 0.4424], ["Si", 0.6667, 0.1667, 0.4424], ["Si", 0.8333, 0.5, 0.4424], ["Si", 0.0, 0.8333, 0.4424], ["Si", 0.0, 0.3333, 0.4424], ["C", 1.0, 0.5, 0.4285], ["C", 0.1667, 0.8333, 0.4285], ["C", 0.0, 0.0, 0.4285], ["C", 0.1667, 0.3333, 0.4285], ["C", 0.3333, 0.6667, 0.4285], ["C", 0.3333, 0.1667, 0.4285], ["C", 0.5, 0.5, 0.4285], ["C", 0.6667, 0.8333, 0.4285], ["C", 0.5, 1.0, 0.4285], ["C", 0.6667, 0.3333, 0.4285], ["C", 0.8333, 0.6667, 0.4285], ["C", 0.8333, 0.1667, 0.4285], ["Si", 1.0, 0.5, 0.3863], ["Si", 0.1667, 0.8333, 0.3863], ["Si", 0.0, 0.0, 0.3863], ["Si", 0.1667, 0.3333, 0.3863], ["Si", 0.3333, 0.6667, 0.3863], ["Si", 0.3333, 0.1667, 0.3863], ["Si", 0.5, 0.5, 0.3863], ["Si", 0.6667, 0.8333, 0.3863], ["Si", 0.5, 1.0, 0.3863], ["Si", 0.6667, 0.3333, 0.3863], ["Si", 0.8333, 0.6667, 0.3863], ["Si", 0.8333, 0.1667, 0.3863], ["C", 0.1667, 0.6667, 0.3722], ["C", 0.3333, 0.0, 0.3722], ["C", 0.1667, 0.1667, 0.3722], ["C", 0.3333, 0.5, 0.3722], ["C", 0.5, 0.8333, 0.3722], ["C", 0.5, 0.3333, 0.3722], ["C", 0.6667, 0.6667, 0.3722], ["C", 0.8333, 0.0, 0.3722], ["C", 0.6667, 0.1667, 0.3722], ["C", 0.8333, 0.5, 0.3722], ["C", 0.0, 0.8333, 0.3722], ["C", 0.0, 0.3333, 0.3722], ["H", 0.1667, 0.6667, 0.3484], ["H", 0.3333, 0.0, 0.3484], ["H", 0.1667, 0.1667, 0.3484], ["H", 0.3333, 0.5, 0.3484], ["H", 0.5, 0.8333, 0.3484], ["H", 0.5, 0.3333, 0.3484], ["H", 0.6667, 0.6667, 0.3484], ["H", 0.8333, 0.0, 0.3484], ["H", 0.6667, 0.1667, 0.3484], ["H", 0.8333, 0.5, 0.3484], ["H", 0.0, 0.8333, 0.3484], ["H", 0.0, 0.3333, 0.3484], ["Si", 0.9985, 0.5015, 0.9987], ["Si", 0.1669, 0.8332, 0.0007], ["Si", 0.9979, 0.9985, 0.0006], ["Si", 0.1655, 0.326, 0.9985], ["Si", 0.3301, 0.6659, 0.0006], ["Si", 0.3325, 0.1642, 0.0025], ["Si", 0.4955, 0.4964, 0.9978], ["Si", 0.6644, 0.8311, 0.9975], ["Si", 0.5023, 0.9996, 0.0002], ["Si", 0.6658, 0.3361, 0.9998], ["Si", 0.8317, 0.6662, 0.0005], ["Si", 0.8321, 0.1666, 0.999], ["C", 0.1644, 0.6656, 0.014], ["C", 0.3355, 0.998, 0.0149], ["C", 0.1637, 0.1628, 0.0148], ["C", 0.3296, 0.4962, 0.0131], ["C", 0.5011, 0.8332, 0.0136], ["C", 0.4993, 0.3343, 0.0142], ["C", 0.6638, 0.6652, 0.0126], ["C", 0.8302, 0.9984, 0.0132], ["C", 0.6668, 0.168, 0.0132], ["C", 0.8329, 0.501, 0.0144], ["C", 0.9987, 0.8326, 0.0138], ["C", 0.0004, 0.333, 0.0119], ["Si", 0.1659, 0.6661, 0.0559], ["Si", 0.3342, 0.9994, 0.0565], ["Si", 0.1657, 0.1661, 0.0564], ["Si", 0.3323, 0.4985, 0.0555], ["Si", 0.5009, 0.8337, 0.0558], ["Si", 0.5003, 0.3344, 0.056], ["Si", 0.6656, 0.6662, 0.0554], ["Si", 0.832, 0.9992, 0.0556], ["Si", 0.6666, 0.1669, 0.0557], ["Si", 0.8333, 0.5004, 0.0561], ["Si", 0.9997, 0.833, 0.0561], ["Si", 0.0004, 0.3334, 0.0552], ["C", 0.1667, 0.5, 0.07], ["C", 0.3333, 0.8333, 0.07], ["C", 0.1667, 1.0, 0.07], ["C", 0.3333, 0.3333, 0.07], ["C", 0.5, 0.6667, 0.07], ["C", 0.5, 0.1667, 0.07], ["C", 0.6667, 0.5, 0.07], ["C", 0.8333, 0.8333, 0.07], ["C", 0.6667, 1.0, 0.07], ["C", 0.8333, 0.3333, 0.07], ["C", 0.0, 0.6667, 0.07], ["C", 0.0, 0.1667, 0.07], ["Si", 0.1667, 0.5, 0.1122], ["Si", 0.3333, 0.8333, 0.1122], ["Si", 0.1667, 1.0, 0.1122], ["Si", 0.3333, 0.3333, 0.1122], ["Si", 0.5, 0.6667, 0.1122], ["Si", 0.5, 0.1667, 0.1122], ["Si", 0.6667, 0.5, 0.1122], ["Si", 0.8333, 0.8333, 0.1122], ["Si", 0.6667, 1.0, 0.1122], ["Si", 0.8333, 0.3333, 0.1122], ["Si", 0.0, 0.6667, 0.1122], ["Si", 0.0, 0.1667, 0.1122], ["C", 0.1667, 0.6667, 0.1263], ["C", 0.3333, 0.0, 0.1263], ["C", 0.1667, 0.1667, 0.1263], ["C", 0.3333, 0.5, 0.1263], ["C", 0.5, 0.8333, 0.1263], ["C", 0.5, 0.3333, 0.1263], ["C", 0.6667, 0.6667, 0.1263], ["C", 0.8333, 0.0, 0.1263], ["C", 0.6667, 0.1667, 0.1263], ["C", 0.8333, 0.5, 0.1263], ["C", 0.0, 0.8333, 0.1263], ["C", 0.0, 0.3333, 0.1263], ["Si", 0.1667, 0.6667, 0.1683], ["Si", 0.3333, 0.0, 0.1683], ["Si", 0.1667, 0.1667, 0.1683], ["Si", 0.3333, 0.5, 0.1683], ["Si", 0.5, 0.8333, 0.1683], ["Si", 0.5, 0.3333, 0.1683], ["Si", 0.6667, 0.6667, 0.1683], ["Si", 0.8333, 0.0, 0.1683], ["Si", 0.6667, 0.1667, 0.1683], ["Si", 0.8333, 0.5, 0.1683], ["Si", 0.0, 0.8333, 0.1683], ["Si", 0.0, 0.3333, 0.1683], ["C", 1.0, 0.5, 0.1822], ["C", 0.1667, 0.8333, 0.1822], ["C", 0.0, 0.0, 0.1822], ["C", 0.1667, 0.3333, 0.1822], ["C", 0.3333, 0.6667, 0.1822], ["C", 0.3333, 0.1667, 0.1822], ["C", 0.5, 0.5, 0.1822], ["C", 0.6667, 0.8333, 0.1822], ["C", 0.5, 1.0, 0.1822], ["C", 0.6667, 0.3333, 0.1822], ["C", 0.8333, 0.6667, 0.1822], ["C", 0.8333, 0.1667, 0.1822], ["Si", 1.0, 0.5, 0.2244], ["Si", 0.1667, 0.8333, 0.2244], ["Si", 0.0, 0.0, 0.2244], ["Si", 0.1667, 0.3333, 0.2244], ["Si", 0.3333, 0.6667, 0.2244], ["Si", 0.3333, 0.1667, 0.2244], ["Si", 0.5, 0.5, 0.2244], ["Si", 0.6667, 0.8333, 0.2244], ["Si", 0.5, 1.0, 0.2244], ["Si", 0.6667, 0.3333, 0.2244], ["Si", 0.8333, 0.6667, 0.2244], ["Si", 0.8333, 0.1667, 0.2244], ["C", 0.1667, 0.6667, 0.2385], ["C", 0.3333, 0.0, 0.2385], ["C", 0.1667, 0.1667, 0.2385], ["C", 0.3333, 0.5, 0.2385], ["C", 0.5, 0.8333, 0.2385], ["C", 0.5, 0.3333, 0.2385], ["C", 0.6667, 0.6667, 0.2385], ["C", 0.8333, 0.0, 0.2385], ["C", 0.6667, 0.1667, 0.2385], ["C", 0.8333, 0.5, 0.2385], ["C", 0.0, 0.8333, 0.2385], ["C", 0.0, 0.3333, 0.2385], ["H", 0.1667, 0.6667, 0.2623], ["H", 0.3333, 0.0, 0.2623], ["H", 0.1667, 0.1667, 0.2623], ["H", 0.3333, 0.5, 0.2623], ["H", 0.5, 0.8333, 0.2623], ["H", 0.5, 0.3333, 0.2623], ["H", 0.6667, 0.6667, 0.2623], ["H", 0.8333, 0.0, 0.2623], ["H", 0.6667, 0.1667, 0.2623], ["H", 0.8333, 0.5, 0.2623], ["H", 0.0, 0.8333, 0.2623], ["H", 0.0, 0.3333, 0.2623], ["O", 0.4637, 0.2094, 0.9134], ["O", 0.0677, 0.0015, 0.7439], ["O", 0.9827, 0.309, 0.6947], ["Zr", 0.0894, 0.1869, 0.762], ["Al", 0.1145, 0.6387, 0.8505], ["Zr", 0.3368, 0.0023, 0.9409], ["O", 0.3794, 0.4331, 0.8147], ["O", 0.1739, 0.8865, 0.8024], ["Zr", 0.0402, 0.4688, 0.7254], ["O", 0.0117, 0.4923, 0.6455], ["O", 0.8439, 0.0093, 0.693], ["O", 0.547, 0.0231, 0.7513], ["Al", 0.7932, 0.4914, 0.7663], ["Al", 0.1272, 0.7172, 0.7843], ["N", 0.3106, 0.2906, 0.7536], ["O", 0.3411, 0.6756, 0.9649], ["O", 0.4891, 0.0105, 0.8181], ["Zr", 0.0842, 0.9227, 0.8864], ["O", 0.2768, 0.0716, 0.8557], ["N", 0.3338, 0.1591, 0.9651], ["O", 0.1569, 0.1048, 0.9147], ["O", 0.0705, 0.3227, 0.9137], ["O", 0.4844, 0.5093, 0.6475], ["N", 0.661, 0.8216, 0.9567], ["Al", 0.8532, 0.3346, 0.669], ["O", 0.1502, 0.1683, 0.6932], ["O", 0.3225, 0.7748, 0.8546], ["Al", 0.6363, 0.3032, 0.8977], ["Al", 0.1373, 0.0078, 0.7077], ["Al", 0.9324, 0.1006, 0.8344], ["O", 0.6941, 0.3336, 0.6484], ["O", 0.9788, 0.0007, 0.6479], ["O", 0.5097, 0.7344, 0.8159], ["Zr", 0.9285, 0.3503, 0.8875], ["N", 0.4787, 0.4944, 0.9588], ["O", 0.8267, 0.1565, 0.9622], ["Al", 0.2349, 0.4668, 0.899], ["Zr", 0.3058, 0.5714, 0.7947], ["Al", 0.9978, 0.1666, 0.6711], ["N", 0.5939, 0.3501, 0.8601], ["O", 0.6782, 0.3574, 0.9639], ["O", 0.9824, 0.9914, 0.9635], ["Zr", 0.9582, 0.8252, 0.8174], ["Zr", 0.5376, 0.8916, 0.8452], ["Al", 0.3353, 0.7656, 0.8945], ["O", 0.7193, 0.1898, 0.8992], ["O", 0.7362, 0.3145, 0.7983], ["O", 0.4692, 0.6056, 0.7622], ["O", 0.8331, 0.6698, 0.9627], ["O", 0.1541, 0.6057, 0.8133], ["N", 0.8437, 0.8161, 0.7783], ["O", 0.9067, 0.5162, 0.6896], ["O", 0.5076, 0.8594, 0.7056], ["Zr", 0.3433, 0.3404, 0.6762], ["Zr", 0.7221, 0.5403, 0.6925], ["O", 0.963, 0.9629, 0.8496], ["O", 0.9605, 0.2412, 0.857], ["Zr", 0.6457, 0.6753, 0.7918], ["O", 0.6703, 0.8323, 0.6472], ["O", 0.8332, 0.1194, 0.757], ["O", 0.9285, 0.6135, 0.7933], ["O", 0.6972, 0.1963, 0.6949], ["Zr", 0.3596, 0.3055, 0.9354], ["Zr", 0.6895, 0.0227, 0.93], ["O", 0.1644, 0.2916, 0.9619], ["Al", 0.3274, 0.0238, 0.8212], ["Zr", 0.4984, 0.1533, 0.6784], ["Zr", 0.7135, 0.0488, 0.7191], ["Al", 0.8389, 0.8507, 0.6726], ["O", 0.3533, 0.1797, 0.6481], ["O", 0.0489, 0.7627, 0.8537], ["O", 0.533, 0.9009, 0.8925], ["O", 0.6781, 0.7053, 0.6934], ["O", 0.8619, 0.4001, 0.7464], ["Zr", 0.7566, 0.4644, 0.8308], ["Zr", 0.3862, 0.2924, 0.8523], ["O", 0.9239, 0.479, 0.8523], ["O", 0.3634, 0.5129, 0.7016], ["O", 0.8593, 0.1893, 0.6467], ["O", 0.5097, 0.0018, 0.9617], ["Al", 0.8308, 0.5059, 0.9474], ["O", 0.804, 0.4537, 0.9099], ["O", 0.825, 0.6795, 0.6497], ["O", 0.9716, 0.8409, 0.6996], ["O", 0.1805, 0.8479, 0.9646], ["O", 0.6241, 0.467, 0.7839], ["O", 0.3294, 0.3799, 0.8871], ["O", 0.744, 0.0263, 0.8225], ["O", 0.3807, 0.6357, 0.9114], ["Al", 0.4274, 0.3402, 0.7854], ["O", 0.7507, 0.6582, 0.8296], ["O", 0.1489, 0.5571, 0.8829], ["O", 0.0939, 0.7602, 0.7468], ["O", 0.3454, 0.6749, 0.6464], ["O", 0.1467, 0.8023, 0.6481], ["Al", 0.0777, 0.6484, 0.6702], ["O", 0.3989, 0.2005, 0.8084], ["Zr", 0.4943, 0.7036, 0.6765], ["Al", 0.8432, 0.8367, 0.9425], ["Al", 0.9413, 0.7986, 0.7423], ["O", 0.2462, 0.8662, 0.9044], ["O", 0.5006, 0.0167, 0.6474], ["Al", 0.4751, 0.6583, 0.9465], ["O", 0.1593, 0.3116, 0.6472], ["O", 0.1931, 0.6689, 0.7016], ["O", 0.7928, 0.6057, 0.7359], ["O", 0.9837, 0.51, 0.9628], ["O", 0.053, 0.1519, 0.8038], ["O", 0.8625, 0.0215, 0.9173], ["O", 0.3018, 0.744, 0.7689], ["Al", 0.3399, 0.463, 0.7397], ["Al", 0.0332, 0.1507, 0.9355], ["N", 0.5259, 0.3503, 0.6946], ["Zr", 0.6806, 0.1162, 0.7878], ["Zr", 0.3284, 0.8463, 0.7301], ["O", 0.3088, 0.0078, 0.7062], ["O", 0.9173, 0.8056, 0.9104], ["N", 0.1659, 0.4381, 0.7566]]}, "definitions": "The barrier for holes is the channel's valence edge less the insulator's, and that for electrons is the insulator's conduction edge less the channel's. By our own rule, the glass's valence edge passes over one filled level for every 20 anions, which in oxides usually puts it 0.2 to 0.7 eV under the highest, and with nitrogen can put it further. Its conduction edge passes over up to as many empty levels that are spread over fewer than ten atoms.", "run_times": ["r²SCAN and HSE06 on the channel's crystal (8 atoms): 8 s on 16 vCPUs (Intel Xeon).", "melt, quench and vibrations of the glass with PET-MAD, 6 runs (112 atoms): 887 to 1,583 s each on 4 vCPUs (AMD EPYC, Intel Xeon).", "r²SCAN relaxation of the glass in the DFT code, 6 runs (112 atoms): 114 to 957 s each on 16 vCPUs (AMD EPYC).", "levels of the glass in the DFT code, once with HSE06 and twice with dielectric-dependent PBE0, 6 runs (112 atoms): 192 to 459 s each on 16 vCPUs (AMD EPYC, Intel Xeon).", "melt and quench of the insulator on the channel with PET-MAD, 10 runs (286 atoms): 1,195 to 3,772 s each on 16 vCPUs (AMD EPYC).", "r²SCAN relaxation of the stack in the DFT code, 10 runs (382 atoms): 178 to 679 s each on 16 vCPUs (AMD EPYC, Intel Xeon)."]}